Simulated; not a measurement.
{"material": "monolayer SnSe on W(111)", "family": "contacts to monolayer semiconductors", "design": {"channel": "SnSe", "contact": "W", "face": "(111)"}, "system": "monolayer SnSe on W(111)", "channel": "SnSe", "contact": "W", "contact_structure": "bcc", "contact_face": "(111)", "method": "One unstrained sheet on a slab of the contact, relaxed in r²SCAN+rVV10 by our DFT code, with 0.1 eV of Gaussian smearing, from a structure that the learned potential PET-MAD had chosen and relaxed. The free sheet's HSE06 band edges, with spin–orbit shifts from r²SCAN in VASP, are placed by the electrostatic potential at the sheet's innermost atoms. The values are the cells' weighted mean.", "check_against_measurements": {"summary": "Against published spectra of 18 monolayers on clean conductors (such as those of Bruix et al.), hole barriers were 0.20 eV off (root mean square, and 0.64 at worst), and the change from one channel to another 0.13 eV off, while three monolayer transistors' electron barriers (Xing et al. and Liu et al.) were 0.16 to 0.63 eV under the calculated ones. The change from one contact to another is much less sure: in those spectra it was 0.23 eV off, no better than predicting no change (0.20), and in devices, mostly of thicker flakes that were calculated as one sheet, it was 0.34 eV off against 0.42, a gain that rests on one laboratory's series, with only 5 of 14 large calculated changes measured at half their size or more. One more measured contact gave no result, as its relaxation didn't settle. A later comparison, with one spectrum each of MoSSe, WSSe, PtTe₂, phosphorene, arsenene and PbI₂ (such as that of Sakano et al.), was worse: their hole barriers were 0.38 eV off (0.73 for phosphorene), and a change of channel 0.41 eV, against 0.73 for predicting none. Beyond those, only the dichalcogenides of Mo and W, PtSe₂, InSe and GaSe were compared. The other properties, the metallic compounds and most of the other contacts weren't.", "properties": {"electron barrier": {"bar": "missed, with an error of 0.23 eV in a change of contact in spectra, against 0.20 for predicting no change, though it met the bar in devices and, over all the spectra, for a change of channel", "least_change_taken_as_resolved": "0.45 eV"}, "hole barrier": {"bar": "missed, with an error of 0.23 eV in a change of contact in spectra, against 0.20 for predicting no change, though it met the bar in devices and, over all the spectra, for a change of channel", "least_change_taken_as_resolved": "0.45 eV"}}, "failed": {"a barrier's change between two contacts, against spectra": "an error in a change of 0.23 eV, against a bar of 0.40 and 0.20 for predicting no change, though it beat that against devices"}}, "limits": "This is an ideal, clean and static contact to an undoped sheet, unlike a metal that is evaporated straight onto one. The free sheet's edges are moved rigidly, which leaves out the contact's screening of the gap and the mixing of their states. Barriers read from transistors can be far lower. Only pure Fe, Co and Ni have spin, and no charge density wave is looked for, though a contact's free top layer can relax into one. The sheet can shift one thin slab's work function by up to about 0.3 eV.", "caution": "Some of these results are doubtful; see the notes after them.", "definitions": "The electron barrier is the sheet's conduction edge less the Fermi level, and the hole barrier the Fermi level less its valence edge. The spacing is between the two facing planes of atoms. The work of separation parts the two without letting either relax.", "free_sheet": {"structure": "puckered", "lattice_A": [4.163, 4.5], "ionisation_energy_eV": 4.752, "electron_affinity_eV": 3.206}, "values": {"electron_barrier_eV": 0.685, "hole_barrier_eV": 0.86, "work_function_of_slab_underside_eV": 4.227, "vacuum_level_change_on_adding_sheet_eV": 0.294, "rigid_work_of_separation_J_per_m2": 4.013, "spacing_between_outer_planes_A": 1.707}, "cells": [{"contact_thickness": "9 planes", "contact_strains": [0.0351, -0.0414], "area_A2": 206.09, "weight": 0.5, "values": {"electron_barrier_eV": 0.726, "hole_barrier_eV": 0.82, "work_function_of_slab_underside_eV": 4.176, "vacuum_level_change_on_adding_sheet_eV": 0.361, "rigid_work_of_separation_J_per_m2": 4.005, "spacing_between_outer_planes_A": 1.715}, "largest_force_eV_per_A": 0.026, "structure_from_learned_potential": {"cell_A": [[-12.489, -4.5, 0.0], [8.326, -13.501, 0.0], [0.0, 0.0, 26.803]], "symbols": ["Sn", "Sn", "Se", "Se", "Sn", "Sn", "Se", "Se", "Sn", "Sn", "Se", "Se", "Sn", "Sn", "Se", "Se", "Sn", "Sn", "Se", "Se", "Sn", "Sn", "Se", "Se", "Sn", "Sn", "Se", "Se", "Sn", "Sn", "Se", "Se", "Sn", "Sn", "Se", "Se", "Sn", "Sn", "Se", "Se", "Sn", "Sn", "Se", "Se", "W", "W", "W", "W", "W", "W", "W", "W", "W", "W", "W", "W", "W", "W", "W", "W", "W", "W", "W", "W", "W", "W", "W", "W", "W", "W", "W", "W", "W", "W", "W", "W", "W", "W", "W", "W", "W", "W", "W", "W", "W", "W", "W", "W", "W", "W", "W", "W", "W", "W", "W", "W", "W", "W", "W", "W", "W", "W", "W", "W", "W", "W", "W", "W", "W", "W", "W", "W", "W", "W", "W", "W", "W", "W", "W", "W", "W", "W", "W", "W", "W", "W", "W", "W", "W", "W", "W", "W", "W", "W", "W", "W", "W", "W", "W", "W", "W", "W", "W", "W", "W", "W", "W", "W", "W", "W", "W", "W"], "positions_A": [[-19.245, -12.45, 15.226], [-16.781, -9.986, 19.435], [-18.73, -11.701, 19.289], [-16.408, -10.474, 16.549], [-18.142, -8.035, 15.098], [-16.315, -5.733, 19.293], [-18.215, -7.613, 19.803], [-15.683, -6.028, 16.543], [-12.978, -18.404, 15.238], [-11.934, -14.604, 18.726], [-14.141, -16.173, 18.861], [-13.469, -15.384, 15.48], [-14.222, -12.036, 16.204], [-11.387, -10.432, 18.461], [-13.405, -12.248, 18.743], [-12.044, -10.561, 15.46], [-14.675, -8.41, 16.361], [-12.316, -6.08, 18.297], [-13.579, -8.427, 18.797], [-11.902, -6.887, 15.495], [-9.067, -17.073, 15.177], [-8.062, -15.209, 19.149], [-9.717, -17.293, 18.627], [-8.136, -14.252, 16.562], [-10.902, -14.099, 15.778], [-7.826, -10.103, 19.139], [-9.613, -12.018, 19.633], [-8.492, -11.138, 15.422], [-9.282, -8.768, 16.724], [-8.02, -5.356, 18.627], [-9.99, -7.168, 19.036], [-8.701, -5.363, 15.631], [-10.692, -3.415, 15.861], [-7.946, -1.476, 19.179], [-10.347, -2.988, 18.534], [-7.35, -2.24, 16.679], [-5.458, -16.296, 15.688], [-3.887, -14.641, 19.189], [-5.757, -16.495, 18.503], [-3.709, -13.973, 16.48], [-5.997, -12.727, 15.897], [-3.686, -9.979, 18.446], [-5.787, -11.757, 18.479], [-4.122, -9.842, 15.474], [0.022, -0.089, 14.024], [-3.978, -1.528, 14.042], [-0.911, -4.4, 13.996], [2.1, -7.489, 13.949], [5.197, -10.468, 14.109], [-8.367, -3.074, 14.147], [-5.047, -6.027, 14.056], [-2.063, -9.082, 13.984], [1.022, -11.91, 14.003], [-9.47, -7.397, 14.144], [-6.21, -10.589, 14.042], [-3.12, -13.57, 14.03], [-2.417, -16.004, 13.165], [5.914, -12.964, 13.189], [0.693, -2.503, 13.019], [-8.674, -9.883, 13.21], [-5.574, -13.046, 13.14], [1.791, -14.51, 13.255], [-3.41, -4.0, 13.144], [-0.385, -7.031, 13.168], [2.764, -10.003, 13.17], [-7.597, -5.516, 13.269], [-4.514, -8.513, 13.202], [-1.434, -11.568, 13.098], [-0.694, -14.001, 12.268], [-4.857, -15.501, 12.268], [-10.061, -5.0, 12.268], [-6.939, -8.0, 12.268], [-3.816, -11.001, 12.268], [3.469, -12.501, 12.268], [-1.735, -2.0, 12.268], [1.388, -5.0, 12.268], [4.51, -8.0, 12.268], [-5.898, -3.5, 12.268], [-2.775, -6.5, 12.268], [0.347, -9.5, 12.268], [1.041, -12.001, 11.357], [-3.122, -13.501, 11.357], [-8.326, -3.0, 11.357], [-5.204, -6.0, 11.357], [-2.082, -9.0, 11.357], [5.204, -10.501, 11.357], [0.0, 0.0, 11.357], [-9.367, -7.5, 11.357], [-6.245, -10.501, 11.357], [-4.163, -1.5, 11.357], [-1.041, -4.5, 11.357], [2.082, -7.5, 11.357], [2.775, -10.001, 10.424], [-1.388, -11.501, 10.424], [1.735, -14.501, 10.424], [-3.469, -4.0, 10.424], [-0.347, -7.0, 10.424], [-5.551, -13.001, 10.424], [-2.428, -16.001, 10.424], [-7.632, -5.5, 10.424], [-4.51, -8.5, 10.424], [5.898, -13.001, 10.424], [0.694, -2.5, 10.424], [-8.673, -10.001, 10.424], [4.51, -8.0, 9.51], [0.347, -9.5, 9.51], [3.469, -12.501, 9.51], [-1.735, -2.0, 9.51], [1.388, -5.0, 9.51], [-3.816, -11.001, 9.51], [-0.694, -14.001, 9.51], [-5.898, -3.5, 9.51], [-2.775, -6.5, 9.51], [-4.857, -15.501, 9.51], [-10.061, -5.0, 9.51], [-6.939, -8.0, 9.51], [-6.245, -10.501, 8.528], [2.082, -7.5, 8.528], [5.204, -10.501, 8.528], [0.0, 0.0, 8.528], [-9.367, -7.5, 8.528], [-2.082, -9.0, 8.528], [1.041, -12.001, 8.528], [-4.163, -1.5, 8.528], [-1.041, -4.5, 8.528], [-3.122, -13.501, 8.528], [-8.326, -3.0, 8.528], [-5.204, -6.0, 8.528], [-4.51, -8.5, 7.732], [-8.673, -10.001, 7.732], [-5.551, -13.001, 7.732], [-2.428, -16.001, 7.732], [-7.632, -5.5, 7.732], [-0.347, -7.0, 7.732], [2.775, -10.001, 7.732], [5.898, -13.001, 7.732], [0.694, -2.5, 7.732], [-1.388, -11.501, 7.732], [1.735, -14.501, 7.732], [-3.469, -4.0, 7.732], [-2.775, -6.5, 7.0], [-6.939, -8.0, 7.0], [-3.816, -11.001, 7.0], [-0.694, -14.001, 7.0], [-5.898, -3.5, 7.0], [1.388, -5.0, 7.0], [4.51, -8.0, 7.0], [-4.857, -15.501, 7.0], [-10.061, -5.0, 7.0], [0.347, -9.5, 7.0], [3.469, -12.501, 7.0], [-1.735, -2.0, 7.0]]}, "structure_after_dft": {"cell_A": [[-12.489, -4.5, 0.0], [8.326, -13.501, 0.0], [0.0, 0.0, 26.803]], "symbols": ["Sn", "Sn", "Se", "Se", "Sn", "Sn", "Se", "Se", "Sn", "Sn", "Se", "Se", "Sn", "Sn", "Se", "Se", "Sn", "Sn", "Se", "Se", "Sn", "Sn", "Se", "Se", "Sn", "Sn", "Se", "Se", "Sn", "Sn", "Se", "Se", "Sn", "Sn", "Se", "Se", "Sn", "Sn", "Se", "Se", "Sn", "Sn", "Se", "Se", "W", "W", "W", "W", "W", "W", "W", "W", "W", "W", "W", "W", "W", "W", "W", "W", "W", "W", "W", "W", "W", "W", "W", "W", "W", "W", "W", "W", "W", "W", "W", "W", "W", "W", "W", "W", "W", "W", "W", "W", "W", "W", "W", "W", "W", "W", "W", "W", "W", "W", "W", "W", "W", "W", "W", "W", "W", "W", "W", "W", "W", "W", "W", "W", "W", "W", "W", "W", "W", "W", "W", "W", "W", "W", "W", "W", "W", "W", "W", "W", "W", "W", "W", "W", "W", "W", "W", "W", "W", "W", "W", "W", "W", "W", "W", "W", "W", "W", "W", "W", "W", "W", "W", "W", "W", "W", "W", "W"], "positions_A": [[-19.209, -12.419, 15.201], [-16.641, -9.999, 19.492], [-18.772, -11.538, 19.3], [-16.413, -10.627, 16.583], [-18.081, -8.066, 15.096], [-16.295, -5.779, 19.21], [-18.03, -7.734, 19.544], [-15.732, -6.219, 16.537], [-12.959, -18.51, 15.207], [-11.843, -14.293, 18.777], [-14.148, -15.817, 18.843], [-13.495, -15.475, 15.507], [-14.179, -12.104, 16.274], [-11.385, -10.228, 18.393], [-13.429, -12.085, 18.804], [-12.096, -10.604, 15.461], [-14.692, -8.57, 16.385], [-12.293, -5.967, 18.205], [-13.544, -8.326, 18.817], [-11.95, -6.994, 15.498], [-9.077, -17.101, 15.2], [-8.018, -15.24, 19.018], [-9.549, -17.296, 18.114], [-8.223, -14.261, 16.474], [-10.948, -14.136, 15.808], [-7.907, -9.831, 19.38], [-9.816, -11.674, 19.856], [-8.538, -11.029, 15.492], [-9.14, -8.672, 16.851], [-7.964, -5.072, 18.719], [-10.004, -6.951, 19.019], [-8.669, -5.428, 15.659], [-10.685, -3.597, 15.895], [-8.533, -0.135, 18.203], [-10.223, -2.528, 18.316], [-7.364, -2.621, 16.615], [-5.373, -16.178, 15.56], [-4.0, -14.512, 19.093], [-5.713, -16.434, 18.351], [-3.596, -13.483, 16.521], [-6.061, -12.692, 15.933], [-4.002, -9.672, 18.378], [-5.948, -11.523, 18.48], [-4.198, -9.833, 15.522], [0.011, -0.114, 14.026], [-3.954, -1.489, 14.076], [-0.923, -4.423, 13.988], [2.117, -7.509, 13.957], [5.225, -10.422, 14.098], [-8.347, -3.107, 14.125], [-5.028, -6.013, 14.054], [-2.082, -9.12, 14.028], [1.036, -11.919, 13.999], [-9.452, -7.409, 14.15], [-6.227, -10.588, 14.022], [-3.153, -13.521, 14.068], [-2.427, -16.0, 13.248], [5.913, -12.961, 13.231], [0.705, -2.51, 13.058], [-8.698, -9.927, 13.213], [-5.565, -13.03, 13.162], [1.785, -14.494, 13.296], [-3.398, -3.984, 13.196], [-0.386, -7.048, 13.17], [2.75, -9.985, 13.198], [-7.604, -5.532, 13.273], [-4.489, -8.518, 13.216], [-1.436, -11.562, 13.123], [-0.694, -14.001, 12.283], [-4.857, -15.501, 12.283], [-10.061, -5.0, 12.283], [-6.939, -8.0, 12.283], [-3.816, -11.001, 12.283], [3.469, -12.501, 12.283], [-1.735, -2.0, 12.283], [1.388, -5.0, 12.283], [4.51, -8.0, 12.283], [-5.898, -3.5, 12.283], [-2.775, -6.5, 12.283], [0.347, -9.5, 12.283], [1.041, -12.001, 11.373], [-3.122, -13.501, 11.373], [-8.326, -3.0, 11.373], [-5.204, -6.0, 11.373], [-2.082, -9.0, 11.373], [5.204, -10.501, 11.373], [0.0, 0.0, 11.373], [-9.367, -7.5, 11.373], [-6.245, -10.501, 11.373], [-4.163, -1.5, 11.373], [-1.041, -4.5, 11.373], [2.082, -7.5, 11.373], [2.775, -10.001, 10.418], [-1.388, -11.501, 10.418], [1.735, -14.501, 10.418], [-3.469, -4.0, 10.418], [-0.347, -7.0, 10.418], [-5.551, -13.001, 10.418], [-2.428, -16.001, 10.418], [-7.632, -5.5, 10.418], [-4.51, -8.5, 10.418], [5.898, -13.001, 10.418], [0.694, -2.5, 10.418], [-8.673, -10.001, 10.418], [4.51, -8.0, 9.538], [0.347, -9.5, 9.538], [3.469, -12.501, 9.538], [-1.735, -2.0, 9.538], [1.388, -5.0, 9.538], [-3.816, -11.001, 9.538], [-0.694, -14.001, 9.538], [-5.898, -3.5, 9.538], [-2.775, -6.5, 9.538], [-4.857, -15.501, 9.538], [-10.061, -5.0, 9.538], [-6.939, -8.0, 9.538], [-6.245, -10.501, 8.488], [2.082, -7.5, 8.488], [5.204, -10.501, 8.488], [0.0, 0.0, 8.488], [-9.367, -7.5, 8.488], [-2.082, -9.0, 8.488], [1.041, -12.001, 8.488], [-4.163, -1.5, 8.488], [-1.041, -4.5, 8.488], [-3.122, -13.501, 8.488], [-8.326, -3.0, 8.488], [-5.204, -6.0, 8.488], [-4.51, -8.5, 7.767], [-8.673, -10.001, 7.767], [-5.551, -13.001, 7.767], [-2.428, -16.001, 7.767], [-7.632, -5.5, 7.767], [-0.347, -7.0, 7.767], [2.775, -10.001, 7.767], [5.898, -13.001, 7.767], [0.694, -2.5, 7.767], [-1.388, -11.501, 7.767], [1.735, -14.501, 7.767], [-3.469, -4.0, 7.767], [-2.775, -6.5, 7.039], [-6.939, -8.0, 7.039], [-3.816, -11.001, 7.039], [-0.694, -14.001, 7.039], [-5.898, -3.5, 7.039], [1.388, -5.0, 7.039], [4.51, -8.0, 7.039], [-4.857, -15.501, 7.039], [-10.061, -5.0, 7.039], [0.347, -9.5, 7.039], [3.469, -12.501, 7.039], [-1.735, -2.0, 7.039]]}}, {"contact_thickness": "10 planes", "contact_strains": [0.0351, -0.0414], "area_A2": 206.09, "weight": 0.5, "values": {"electron_barrier_eV": 0.645, "hole_barrier_eV": 0.9, "work_function_of_slab_underside_eV": 4.278, "vacuum_level_change_on_adding_sheet_eV": 0.226, "rigid_work_of_separation_J_per_m2": 4.021, "spacing_between_outer_planes_A": 1.7}, "largest_force_eV_per_A": 0.033, "structure_from_learned_potential": {"cell_A": [[-12.489, -4.5, 0.0], [8.326, -13.501, 0.0], [0.0, 0.0, 27.614]], "symbols": ["Sn", "Sn", "Se", "Se", "Sn", "Sn", "Se", "Se", "Sn", "Sn", "Se", "Se", "Sn", "Sn", "Se", "Se", "Sn", "Sn", "Se", "Se", "Sn", "Sn", "Se", "Se", "Sn", "Sn", "Se", "Se", "Sn", "Sn", "Se", "Se", "Sn", "Sn", "Se", "Se", "Sn", "Sn", "Se", "Se", "Sn", "Sn", "Se", "Se", "W", "W", "W", "W", "W", "W", "W", "W", "W", "W", "W", "W", "W", "W", "W", "W", "W", "W", "W", "W", "W", "W", "W", "W", "W", "W", "W", "W", "W", "W", "W", "W", "W", "W", "W", "W", "W", "W", "W", "W", "W", "W", "W", "W", "W", "W", "W", "W", "W", "W", "W", "W", "W", "W", "W", "W", "W", "W", "W", "W", "W", "W", "W", "W", "W", "W", "W", "W", "W", "W", "W", "W", "W", "W", "W", "W", "W", "W", "W", "W", "W", "W", "W", "W", "W", "W", "W", "W", "W", "W", "W", "W", "W", "W", "W", "W", "W", "W", "W", "W", "W", "W", "W", "W", "W", "W", "W", "W", "W", "W", "W", "W", "W", "W", "W", "W", "W", "W", "W", "W"], "positions_A": [[-8.487, -9.236, 16.943], [-6.798, -6.132, 19.347], [-8.645, -8.087, 19.527], [-7.413, -6.386, 16.46], [-9.197, -3.853, 17.124], [-6.447, -1.409, 19.304], [-8.478, -3.516, 19.641], [-6.167, -2.212, 16.488], [-5.159, -13.281, 17.004], [-2.239, -10.977, 19.356], [-4.349, -12.723, 19.722], [-2.637, -11.214, 16.404], [-4.122, -7.89, 16.741], [-1.403, -6.598, 19.314], [-3.956, -7.604, 19.331], [-1.523, -6.659, 16.401], [-4.728, -4.473, 17.186], [-2.383, -1.315, 19.691], [-4.452, -3.287, 19.604], [-2.594, -3.173, 16.367], [-0.681, -13.989, 16.137], [1.466, -11.147, 20.296], [-0.668, -12.723, 20.614], [1.285, -11.845, 17.567], [0.456, -9.415, 16.146], [2.124, -6.752, 20.192], [0.197, -8.664, 20.203], [1.978, -6.557, 17.368], [0.896, -4.189, 16.648], [1.681, -1.776, 19.521], [-0.097, -3.647, 19.087], [1.57, -1.355, 16.55], [-1.974, -0.294, 16.861], [1.579, 2.676, 19.374], [-0.135, 0.818, 20.233], [0.716, 2.085, 16.417], [3.593, -12.566, 16.087], [5.982, -11.057, 20.433], [4.135, -12.982, 20.532], [5.792, -11.012, 17.496], [4.541, -8.087, 16.064], [6.146, -6.399, 20.147], [4.287, -8.224, 19.722], [6.578, -5.442, 17.458], [0.059, 0.035, 14.909], [-4.08, -1.529, 14.912], [-1.079, -4.564, 14.836], [2.086, -7.45, 14.937], [5.31, -10.578, 14.948], [-8.146, -2.968, 14.834], [-5.26, -6.049, 14.93], [-2.135, -9.006, 15.005], [1.06, -11.978, 14.909], [-9.375, -7.462, 14.988], [-6.212, -10.506, 14.945], [-3.2, -13.49, 14.98], [-2.373, -15.978, 14.098], [5.921, -13.033, 14.057], [0.677, -2.511, 14.074], [-8.639, -9.997, 14.101], [-5.566, -13.004, 14.085], [1.773, -14.426, 14.134], [-3.533, -4.06, 14.053], [-0.343, -7.042, 14.095], [2.821, -9.988, 14.171], [-7.655, -5.49, 14.04], [-4.524, -8.507, 14.03], [-1.371, -11.506, 14.156], [-0.694, -14.001, 13.175], [-4.857, -15.501, 13.175], [-10.061, -5.0, 13.175], [-6.939, -8.0, 13.175], [-3.816, -11.001, 13.175], [3.469, -12.501, 13.175], [-1.735, -2.0, 13.175], [1.388, -5.0, 13.175], [4.51, -8.0, 13.175], [-5.898, -3.5, 13.175], [-2.775, -6.5, 13.175], [0.347, -9.5, 13.175], [1.041, -12.001, 12.28], [-3.122, -13.501, 12.28], [-8.326, -3.0, 12.28], [-5.204, -6.0, 12.28], [-2.082, -9.0, 12.28], [5.204, -10.501, 12.28], [0.0, 0.0, 12.28], [-9.367, -7.5, 12.28], [-6.245, -10.501, 12.28], [-4.163, -1.5, 12.28], [-1.041, -4.5, 12.28], [2.082, -7.5, 12.28], [2.775, -10.001, 11.34], [-1.388, -11.501, 11.34], [1.735, -14.501, 11.34], [-3.469, -4.0, 11.34], [-0.347, -7.0, 11.34], [-5.551, -13.001, 11.34], [-2.428, -16.001, 11.34], [-7.632, -5.5, 11.34], [-4.51, -8.5, 11.34], [5.898, -13.001, 11.34], [0.694, -2.5, 11.34], [-8.673, -10.001, 11.34], [4.51, -8.0, 10.428], [0.347, -9.5, 10.428], [3.469, -12.501, 10.428], [-1.735, -2.0, 10.428], [1.388, -5.0, 10.428], [-3.816, -11.001, 10.428], [-0.694, -14.001, 10.428], [-5.898, -3.5, 10.428], [-2.775, -6.5, 10.428], [-4.857, -15.501, 10.428], [-10.061, -5.0, 10.428], [-6.939, -8.0, 10.428], [-6.245, -10.501, 9.502], [2.082, -7.5, 9.502], [5.204, -10.501, 9.502], [0.0, 0.0, 9.502], [-9.367, -7.5, 9.502], [-2.082, -9.0, 9.502], [1.041, -12.001, 9.502], [-4.163, -1.5, 9.502], [-1.041, -4.5, 9.502], [-3.122, -13.501, 9.502], [-8.326, -3.0, 9.502], [-5.204, -6.0, 9.502], [-4.51, -8.5, 8.519], [-8.673, -10.001, 8.519], [-5.551, -13.001, 8.519], [-2.428, -16.001, 8.519], [-7.632, -5.5, 8.519], [-0.347, -7.0, 8.519], [2.775, -10.001, 8.519], [5.898, -13.001, 8.519], [0.694, -2.5, 8.519], [-1.388, -11.501, 8.519], [1.735, -14.501, 8.519], [-3.469, -4.0, 8.519], [-2.775, -6.5, 7.729], [-6.939, -8.0, 7.729], [-3.816, -11.001, 7.729], [-0.694, -14.001, 7.729], [-5.898, -3.5, 7.729], [1.388, -5.0, 7.729], [4.51, -8.0, 7.729], [-4.857, -15.501, 7.729], [-10.061, -5.0, 7.729], [0.347, -9.5, 7.729], [3.469, -12.501, 7.729], [-1.735, -2.0, 7.729], [-1.041, -4.5, 7.0], [-5.204, -6.0, 7.0], [-2.082, -9.0, 7.0], [1.041, -12.001, 7.0], [-4.163, -1.5, 7.0], [-9.367, -7.5, 7.0], [-6.245, -10.501, 7.0], [-3.122, -13.501, 7.0], [-8.326, -3.0, 7.0], [2.082, -7.5, 7.0], [5.204, -10.501, 7.0], [-12.489, -4.5, 7.0]]}, "structure_after_dft": {"cell_A": [[-12.489, -4.5, 0.0], [8.326, -13.501, 0.0], [0.0, 0.0, 27.614]], "symbols": ["Sn", "Sn", "Se", "Se", "Sn", "Sn", "Se", "Se", "Sn", "Sn", "Se", "Se", "Sn", "Sn", "Se", "Se", "Sn", "Sn", "Se", "Se", "Sn", "Sn", "Se", "Se", "Sn", "Sn", "Se", "Se", "Sn", "Sn", "Se", "Se", "Sn", "Sn", "Se", "Se", "Sn", "Sn", "Se", "Se", "Sn", "Sn", "Se", "Se", "W", "W", "W", "W", "W", "W", "W", "W", "W", "W", "W", "W", "W", "W", "W", "W", "W", "W", "W", "W", "W", "W", "W", "W", "W", "W", "W", "W", "W", "W", "W", "W", "W", "W", "W", "W", "W", "W", "W", "W", "W", "W", "W", "W", "W", "W", "W", "W", "W", "W", "W", "W", "W", "W", "W", "W", "W", "W", "W", "W", "W", "W", "W", "W", "W", "W", "W", "W", "W", "W", "W", "W", "W", "W", "W", "W", "W", "W", "W", "W", "W", "W", "W", "W", "W", "W", "W", "W", "W", "W", "W", "W", "W", "W", "W", "W", "W", "W", "W", "W", "W", "W", "W", "W", "W", "W", "W", "W", "W", "W", "W", "W", "W", "W", "W", "W", "W", "W", "W", "W"], "positions_A": [[-8.538, -9.114, 16.965], [-7.16, -5.772, 19.239], [-8.935, -7.764, 19.492], [-7.427, -6.26, 16.434], [-9.456, -3.511, 17.157], [-6.786, -0.973, 19.352], [-8.838, -3.69, 19.636], [-6.229, -2.181, 16.522], [-5.244, -13.472, 16.957], [-1.979, -11.311, 18.935], [-4.013, -12.048, 20.653], [-3.327, -11.052, 15.795], [-4.037, -7.781, 16.816], [-1.383, -6.71, 19.38], [-3.215, -8.667, 19.194], [-1.467, -6.674, 16.436], [-4.714, -4.399, 17.152], [-2.533, -1.606, 19.695], [-4.494, -3.474, 19.572], [-2.558, -3.16, 16.381], [-0.684, -13.888, 16.079], [1.918, -10.837, 20.189], [-0.158, -12.342, 20.753], [1.575, -12.156, 17.698], [0.464, -9.431, 16.079], [2.432, -6.584, 20.157], [0.532, -8.476, 20.087], [2.02, -6.485, 17.361], [0.868, -4.154, 16.678], [1.332, -1.7, 19.465], [-0.156, -3.874, 19.117], [1.585, -1.321, 16.568], [-2.044, -0.334, 16.918], [0.689, 3.663, 19.304], [-0.565, 1.608, 20.305], [0.651, 2.073, 16.405], [3.582, -12.598, 16.006], [5.319, -10.971, 20.616], [3.883, -13.33, 20.492], [5.491, -11.144, 17.481], [4.572, -8.014, 16.071], [6.294, -6.027, 20.21], [4.646, -7.998, 19.559], [6.477, -5.2, 17.467], [0.022, 0.029, 14.887], [-4.092, -1.56, 14.899], [-1.063, -4.583, 14.839], [2.138, -7.441, 14.94], [5.316, -10.552, 14.975], [-8.147, -2.972, 14.881], [-5.263, -6.048, 14.953], [-2.108, -8.933, 14.924], [1.057, -11.939, 14.991], [-9.357, -7.418, 14.964], [-6.178, -10.472, 14.959], [-3.205, -13.573, 14.899], [-2.394, -16.023, 14.065], [5.909, -13.036, 14.06], [0.668, -2.506, 14.088], [-8.637, -9.971, 14.101], [-5.606, -13.038, 14.082], [1.758, -14.448, 14.135], [-3.519, -4.067, 14.049], [-0.317, -7.021, 14.084], [2.804, -9.994, 14.173], [-7.645, -5.464, 14.025], [-4.537, -8.454, 14.051], [-1.354, -11.52, 14.129], [-0.694, -14.001, 13.187], [-4.857, -15.501, 13.187], [-10.061, -5.0, 13.187], [-6.939, -8.0, 13.187], [-3.816, -11.001, 13.187], [3.469, -12.501, 13.187], [-1.735, -2.0, 13.187], [1.388, -5.0, 13.187], [4.51, -8.0, 13.187], [-5.898, -3.5, 13.187], [-2.775, -6.5, 13.187], [0.347, -9.5, 13.187], [1.041, -12.001, 12.27], [-3.122, -13.501, 12.27], [-8.326, -3.0, 12.27], [-5.204, -6.0, 12.27], [-2.082, -9.0, 12.27], [5.204, -10.501, 12.27], [0.0, 0.0, 12.27], [-9.367, -7.5, 12.27], [-6.245, -10.501, 12.27], [-4.163, -1.5, 12.27], [-1.041, -4.5, 12.27], [2.082, -7.5, 12.27], [2.775, -10.001, 11.354], [-1.388, -11.501, 11.354], [1.735, -14.501, 11.354], [-3.469, -4.0, 11.354], [-0.347, -7.0, 11.354], [-5.551, -13.001, 11.354], [-2.428, -16.001, 11.354], [-7.632, -5.5, 11.354], [-4.51, -8.5, 11.354], [5.898, -13.001, 11.354], [0.694, -2.5, 11.354], [-8.673, -10.001, 11.354], [4.51, -8.0, 10.403], [0.347, -9.5, 10.403], [3.469, -12.501, 10.403], [-1.735, -2.0, 10.403], [1.388, -5.0, 10.403], [-3.816, -11.001, 10.403], [-0.694, -14.001, 10.403], [-5.898, -3.5, 10.403], [-2.775, -6.5, 10.403], [-4.857, -15.501, 10.403], [-10.061, -5.0, 10.403], [-6.939, -8.0, 10.403], [-6.245, -10.501, 9.534], [2.082, -7.5, 9.534], [5.204, -10.501, 9.534], [0.0, 0.0, 9.534], [-9.367, -7.5, 9.534], [-2.082, -9.0, 9.534], [1.041, -12.001, 9.534], [-4.163, -1.5, 9.534], [-1.041, -4.5, 9.534], [-3.122, -13.501, 9.534], [-8.326, -3.0, 9.534], [-5.204, -6.0, 9.534], [-4.51, -8.5, 8.452], [-8.673, -10.001, 8.452], [-5.551, -13.001, 8.452], [-2.428, -16.001, 8.452], [-7.632, -5.5, 8.452], [-0.347, -7.0, 8.452], [2.775, -10.001, 8.452], [5.898, -13.001, 8.452], [0.694, -2.5, 8.452], [-1.388, -11.501, 8.452], [1.735, -14.501, 8.452], [-3.469, -4.0, 8.452], [-2.775, -6.5, 7.761], [-6.939, -8.0, 7.761], [-3.816, -11.001, 7.761], [-0.694, -14.001, 7.761], [-5.898, -3.5, 7.761], [1.388, -5.0, 7.761], [4.51, -8.0, 7.761], [-4.857, -15.501, 7.761], [-10.061, -5.0, 7.761], [0.347, -9.5, 7.761], [3.469, -12.501, 7.761], [-1.735, -2.0, 7.761], [-1.041, -4.5, 7.038], [-5.204, -6.0, 7.038], [-2.082, -9.0, 7.038], [1.041, -12.001, 7.038], [-4.163, -1.5, 7.038], [-9.367, -7.5, 7.038], [-6.245, -10.501, 7.038], [-3.122, -13.501, 7.038], [-8.326, -3.0, 7.038], [2.082, -7.5, 7.038], [5.204, -10.501, 7.038], [-12.489, -4.5, 7.038]]}}], "notes_on_the_results": {"notes": ["in the first cell, the atoms of the sheet's lowest plane lie from 1.05 to 2.80 Å over the contact's top plane, and the barriers are means over places that differ by up to 0.49 eV", "in the second cell, the atoms of the sheet's lowest plane lie from 1.08 to 2.23 Å over the contact's top plane, and the barriers are means over places that differ by up to 0.41 eV", "a bond in the sheet has changed by over 10%, so the barriers only say where the free sheet's edges would lie"]}, "run_times": ["starting structure from the learned potential PET-MAD, 2 runs (152 to 164 atoms): 186 to 194 s each on 16 vCPUs (AMD EPYC).", "r²SCAN+rVV10 relaxation in our DFT code, 4 runs (152 to 164 atoms): 2,407 to 5,450 s each on 60 vCPUs (AMD EPYC, Intel Xeon).", "r²SCAN+rVV10 single point in our DFT code, 2 runs (152 to 164 atoms): 266 to 268 s each on 60 vCPUs (AMD EPYC, Intel Xeon).", "r²SCAN+rVV10 single points on the whole and its two parts in our DFT code, 2 runs (152 to 164 atoms): 420 to 460 s each on 60 vCPUs (AMD EPYC)."]}